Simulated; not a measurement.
{"formula": "K4Ti3S14", "space_group": "C2/c", "property": "electric field gradients and quadrupole couplings", "method": {"name": "r²SCAN", "program": "dft", "known_error": "In our tests on 74 crystals, 83 quadrupole couplings of various elements lay typically 10% from the measured ones, and within 25% four times in five, though small ones can be far off."}, "notes": ["The gradients are for atoms at rest. Vzz is the tensor's principal value of largest size. A coupling is the size of eQVzz/h, for the isotope's tabulated quadrupole moment Q (Stone, IAEA, INDC(NDS)-0833, 2021). A site's number counts its element's sites in the structure's order.", "The remaining notes are on the crystal's structure and ground state.", "The gap in r²SCAN is typically 20 to 30% too narrow, by our tests."], "structure": {"cell": {"a": 21.122, "b": 8, "c": 13.053, "beta": 112.45}, "sites": [["K", "8f", 0.0718, 0.2404, 0.1476], ["K", "8f", 0.2007, 0.3212, 0.6103], ["Ti", "4e", 0, 0.7363, 0.25], ["Ti", "8f", 0.1676, 0.2539, 0.9153], ["S", "8f", 0.0385, 0.3479, 0.6016], ["S", "8f", 0.0696, 0.0852, 0.9196], ["S", "8f", 0.0863, 0.4883, 0.8689], ["S", "8f", 0.0954, 0.1616, 0.706], ["S", "8f", 0.1474, 0.0503, 0.399], ["S", "8f", 0.1733, 0.481, 0.3343], ["S", "8f", 0.2208, 0.2903, 0.1031]], "relaxed_in": "r²SCAN", "starting_structure": "a calculated one from the Materials Project"}, "values": {"sites": {"K1": {"Vzz_1e21_V_per_m2": 1.62, "asymmetry": 0.26, "isotope": "39K", "quadrupole_coupling_size_MHz": 2.36, "highest_NQR_line_MHz": 1.19}, "K2": {"Vzz_1e21_V_per_m2": -1.06, "asymmetry": 0.73, "isotope": "39K", "quadrupole_coupling_size_MHz": 1.55, "highest_NQR_line_MHz": 0.841}, "Ti1": {"Vzz_1e21_V_per_m2": -4.63, "asymmetry": 0.33, "Vzz_axis": "at 31° to its shortest bond (to S)", "isotope": "49Ti", "quadrupole_coupling_size_MHz": 27.7, "highest_NQR_line_MHz": 5.87}, "Ti2": {"Vzz_1e21_V_per_m2": 1.91, "asymmetry": 0.66, "Vzz_axis": "at 14° to its shortest bond (to S)", "isotope": "49Ti", "quadrupole_coupling_size_MHz": 11.4, "highest_NQR_line_MHz": 2.33}, "S1": {"Vzz_1e21_V_per_m2": 20.7, "asymmetry": 0.62, "isotope": "33S", "quadrupole_coupling_size_MHz": 34.8, "highest_NQR_line_MHz": 18.5}, "S2": {"Vzz_1e21_V_per_m2": 21.9, "asymmetry": 0.17, "isotope": "33S", "quadrupole_coupling_size_MHz": 36.8, "highest_NQR_line_MHz": 18.5}, "S3": {"Vzz_1e21_V_per_m2": 21.2, "asymmetry": 0.22, "isotope": "33S", "quadrupole_coupling_size_MHz": 35.6, "highest_NQR_line_MHz": 18.0}, "S4": {"Vzz_1e21_V_per_m2": 22.8, "asymmetry": 0.31, "isotope": "33S", "quadrupole_coupling_size_MHz": 38.2, "highest_NQR_line_MHz": 19.4}, "S5": {"Vzz_1e21_V_per_m2": 22.4, "asymmetry": 0.4, "isotope": "33S", "quadrupole_coupling_size_MHz": 37.7, "highest_NQR_line_MHz": 19.3}, "S6": {"Vzz_1e21_V_per_m2": 23.8, "asymmetry": 0.38, "isotope": "33S", "quadrupole_coupling_size_MHz": 39.9, "highest_NQR_line_MHz": 20.4}, "S7": {"Vzz_1e21_V_per_m2": 4.08, "asymmetry": 0.64, "isotope": "33S", "quadrupole_coupling_size_MHz": 6.85, "highest_NQR_line_MHz": 3.65}}}, "ground_state": {"method": "r²SCAN", "program": "dft", "energy_above_hull_meV_per_atom": 0, "magnetic_order": "none"}, "run_times": {"this_property": ["r²SCAN single point with electric field gradients (42 atoms, 45 k-points): 27 s on 16 vCPUs (AMD EPYC)."]}}